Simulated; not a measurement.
{"formula": "YZrAg", "space_group": "Cmcm", "property": "relaxed structure and formation energy", "method": {"name": "r²SCAN", "program": "dft", "known_error": "On alloys and other crystals with few anions or none in our tests, it missed measured formation enthalpies by 0.05 eV per atom and volumes by 1.5% on average. Its competing phases and elements may have used any of our builds. Put on one zero, their energies agreed within 0.13 meV per atom in nine of ten, but about one magnetic run in fifty ended in another state."}, "notes": ["The hull is built from a list of measured and predicted phases of these elements, in the same method. Most of those were relaxed by a learned potential and then loosely by DFT, which in a few left the potential's cell as it was.", "In our tests the cohesive energies of 22 transition metals missed by 0.4 eV per atom on average, and a compound carries its elements' errors in proportion.", "The states at the Fermi level are averaged over about 0.1 eV.", "The formation energy is relative to hcp Y (ferromagnetic in r²SCAN, unlike the real metal; the moments lower that metal by about 40 meV per Y atom), ω-Zr (lower in r²SCAN than its usual form) and fcc Ag.", "Our list of phases has no other structure of this formula, so none was compared."], "structure": {"cell": {"a": 3.465, "b": 16.072, "c": 5.117}, "sites": [["Y", "4c", 0, 0.0871, 0.25], ["Zr", "4c", 0, 0.7705, 0.25], ["Ag", "4c", 0, 0.4188, 0.25]], "relaxed_in": "r²SCAN", "before_relaxation": {"source": "a calculated one from the Alexandria database", "space_group": "Cmcm", "cell": {"a": 3.443, "b": 16.182, "c": 5.147}, "sites": [["Y", "4c", 0, 0.0904, 0.25], ["Zr", "4c", 0, 0.7706, 0.25], ["Ag", "4c", 0, 0.4237, 0.25]]}}, "values": {"formation_energy_eV_per_atom": -0.13, "energy_above_hull_meV_per_atom": 85, "cohesive_energy_eV_per_atom": 4.36, "band_gap_eV": 0.0, "states_at_fermi_level_per_eV_per_atom": 0.77, "unenhanced_sommerfeld_coefficient_mJ_per_K2_per_mol_of_atoms": 1.81, "density_g_per_cm3": 6.71, "volume_Å3_per_atom": 23.75, "magnetic_order": "none", "dimensions_of_bonding": 3, "is_polar": false, "nearest_neighbours_Å": {"Zr–Ag": 2.95, "Y–Ag": 3.09}, "neighbours": {"Y": "6 Ag (4 at 3.09 and 2 at 3.21 Å), 4 Zr (2 at 3.42 and 2 at 3.43 Å) and 2 Y at 3.47 Å", "Zr": "2 Ag at 2.95 Å, 6 Zr (4 at 3.16 and 2 at 3.47 Å) and 4 Y (2 at 3.42 and 2 at 3.43 Å)", "Ag": "2 Zr at 2.95 Å, 6 Y (4 at 3.09 and 2 at 3.21 Å) and 4 Ag (2 at 3.47 and 2 at 3.65 Å)"}, "lowest_mixture_of_other_formulas": [{"formula": "YAg", "space_group": "Pm-3m", "share_of_atoms": 0.667, "formation_energy_eV_per_atom": -0.323, "structure_is_from": "the Materials Project"}, {"formula": "Zr", "share_of_atoms": 0.333}], "energy_above_that_mixture_meV_per_atom": 85}, "notes_on_the_results": {"notes": ["DFT reaches this structure both by itself and after a learned potential has taken the relaxation's first steps. No distortion of lower symmetry was looked for, except any that an order of spins or orbitals brings, so the crystal may be unstable against one.", "No lower state came from starting with parallel or opposed spins."]}, "run_times": {"relaxation_and_ground_state": ["The learned potential PET-MAD, first guess at the structure, which DFT may not use (6 atoms): 12 s on 4 vCPUs (AMD EPYC).", "r²SCAN single point, 10 runs: from 6 s (6 atoms, 240 k-points, light settings) to 21 s (6 atoms, 240 k-points, spin-polarised, light settings) on 4 vCPUs (AMD EPYC), summing to 2.1 min.", "r²SCAN single point, 3 runs (12 atoms, spin-polarised, light settings): from 12 s (120 k-points) to 22 s (144 k-points) on 16 vCPUs (AMD EPYC), summing to 49 s.", "r²SCAN relaxation, 2 runs (6 atoms): 9 s (120 k-points, 4 steps) and 19 s (288 k-points, 7 steps) on 4 vCPUs (AMD EPYC).", "r²SCAN relaxation (6 atoms, 630 k-points, 5 steps): 14 s on 16 vCPUs (AMD EPYC).", "r²SCAN single point with band energies (6 atoms, 336 k-points, bands at 281 k-points): 12 s on 16 vCPUs (AMD EPYC).", "Together these used 31 vCPU-minutes."]}}